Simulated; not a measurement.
{"formula": "MoPt9In2", "space_group": "P4/mmm", "property": "relaxed structure and formation energy", "method": {"name": "r²SCAN", "program": "our DFT code", "known_error": "On alloys and other crystals with few anions or none in our tests, it missed measured formation enthalpies by 0.05 eV per atom and volumes by 1.5% on average. Its competing phases and elements may have used any of our builds. Put on one zero, their energies agreed within 0.13 meV per atom in nine of ten, but about one magnetic run in fifty ended in another state."}, "notes": ["A learned potential took the relaxation's first steps, and DFT finished it. No distortion of lower symmetry was looked for, except any that an order of spins or orbitals brings, so the crystal may be unstable against one.", "The values with spin–orbit coupling rest on a further run, with no atom moved and the spins started along c. All the others leave it out. In our tests on six compounds, our DFT code and VASP differed by 0.01 eV per atom on average in the coupling's effect on the formation energy.", "The hull is built from a list of measured and predicted phases of these elements, in the same method. Most of those were relaxed by a learned potential and then loosely by DFT, which in a few left the potential's cell as it was.", "In our tests the cohesive energies of 22 transition metals missed by 0.4 eV per atom on average, and a compound carries its elements' errors in proportion.", "The states at the Fermi level are averaged over about 0.1 eV.", "A label such as Pt1 counts that element's sites, in the structure's order.", "The formation energy is relative to bcc Mo, fcc Pt and tetragonal In.", "Our list of phases has no other structure of this formula, so none was compared.", "r²SCAN can give a metal moments that are too large, or that the real one lacks, and can choose the wrong order."], "caution": "Some of these results are doubtful; see the notes after them.", "values": {"formation_energy_eV_per_atom": -0.4, "energy_above_hull_meV_per_atom": 0, "cohesive_energy_eV_per_atom": 5.53, "band_gap_eV": 0.0, "states_at_fermi_level_per_eV_per_atom": 0.44, "unenhanced_sommerfeld_coefficient_mJ_per_K2_per_mol_of_atoms": 1.04, "density_g_per_cm3": 18.14, "volume_Å3_per_atom": 15.88, "magnetic_order": "antiferromagnetic", "kind_of_order_is_decided_in_this_method": false, "net_moment_μB_per_formula_unit": 0.0, "formation_energy_with_spin_orbit_eV_per_atom": -0.373, "band_gap_with_spin_orbit_eV": 0.0, "states_at_fermi_level_with_spin_orbit_per_eV_per_atom": 0.42, "dimensions_of_bonding": 3, "is_polar": false, "nearest_neighbours_Å": {"Mo–Pt": 2.74, "Pt–Pt": 2.74, "Pt–In": 2.82}, "neighbours": {"Mo": "12 Pt (8 at 2.74 and 4 at 2.82 Å) [cuboctahedron]", "Pt1": "8 Pt at 2.74 Å and 4 Mo at 2.82 Å [cuboctahedron]", "Pt2": "4 In at 2.82 Å and 8 Pt (4 at 2.82 and 4 at 2.86 Å) [cuboctahedron]", "Pt3": "4 In at 2.82 Å and 8 Pt (4 at 2.86 and 4 at 2.87 Å) [cuboctahedron]", "Pt4": "2 Mo at 2.74 Å, 8 Pt (2 at 2.74, 4 at 2.82 and 2 at 2.87 Å) and 2 In at 2.91 Å [cuboctahedron]", "In": "12 Pt (8 at 2.82 and 4 at 2.91 Å) [cuboctahedron]"}, "shortest_distances_of_other_pairs_Å": {"In–In": 3.98, "Mo–Mo": 3.99}, "lowest_mixture_of_other_formulas": [{"formula": "Pt3In", "space_group": "Pm-3m", "share_of_atoms": 0.667, "formation_energy_eV_per_atom": -0.433, "structure_is_from": "the Materials Project"}, {"formula": "MoPt4", "space_group": "I4/m", "share_of_atoms": 0.208, "formation_energy_eV_per_atom": -0.279, "structure_is_by_analogy": true}, {"formula": "MoPt2", "space_group": "Immm", "share_of_atoms": 0.125, "formation_energy_eV_per_atom": -0.387, "structure_is_from": "the Materials Project"}], "energy_above_that_mixture_meV_per_atom": -4}, "structure": {"cell": {"a": 3.987, "c": 11.985}, "sites": [["Mo", "1a", 0, 0, 0], ["Pt", "1c", 0.5, 0.5, 0], ["Pt", "2e", 0, 0.5, 0.5], ["Pt", "2h", 0.5, 0.5, 0.3292], ["Pt", "4i", 0, 0.5, 0.1573], ["In", "2g", 0, 0, 0.3341]], "relaxed_in": "r²SCAN", "before_relaxation": {"source": "a calculated one from the Alexandria database", "space_group": "P4/mmm", "cell": {"a": 4.017, "c": 12.09}, "sites": [["Mo", "1a", 0, 0, 0], ["Pt", "1c", 0.5, 0.5, 0], ["Pt", "2e", 0, 0.5, 0.5], ["Pt", "2h", 0.5, 0.5, 0.3294], ["Pt", "4i", 0, 0.5, 0.157], ["In", "2g", 0, 0, 0.334]]}}, "notes_on_the_results": {"notes": ["The magnetic order is undecided, since the lowest states are too close to rank with confidence."]}, "run_times": {"relaxation_and_ground_state": ["The learned potential PET-MAD, first guess at the structure, which DFT may not use (12 atoms): 12 s on 4 vCPUs (AMD EPYC).", "Our DFT code, r²SCAN single point, 3 runs (12 atoms): from 13 s (50 k-points, spin-polarised) to 25 s (256 k-points, spin-polarised, light settings) on 4 vCPUs (AMD EPYC), summing to 52 s.", "Our DFT code, r²SCAN single point, 7 runs (spin-polarised): from 15 s (24 atoms, 128 k-points, light settings) to 36 s (24 atoms, 324 k-points) on 16 vCPUs (AMD EPYC), summing to 2.5 min.", "Our DFT code, r²SCAN relaxation (12 atoms, 196 k-points, spin-polarised, 5 steps): 19 s on 16 vCPUs (AMD EPYC).", "Our DFT code, r²SCAN single point, 3 runs (spin-polarised, light settings): from 68 s (24 atoms, 128 k-points) to 6.1 min (48 atoms, 98 k-points) on 16 vCPUs (AMD EPYC), summing to 8.9 min.", "Our DFT code, r²SCAN single point with band energies (24 atoms, 324 k-points, bands at 77 k-points, spin-polarised): 71 s on 16 vCPUs (AMD EPYC).", "Our DFT code, r²SCAN single point with density of states (24 atoms, 50 k-points, 400-point k-mesh for the density of states, spin-polarised): 31 s on 16 vCPUs (AMD EPYC).", "Our DFT code, r²SCAN+SOC single point with density of states (24 atoms, 50 k-points, 400-point k-mesh for the density of states): 2.0 min on 16 vCPUs (AMD EPYC).", "Together these used 4.2 vCPU-hours."]}}